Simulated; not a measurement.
{"formula": "AgCd2GaSe4", "space_group": "I-42m", "property": "effective masses", "method": {"name": "r²SCAN+rVV10 without spin–orbit coupling or phonons, as the bare bands' conductivity masses, averaged over each edge's carriers at 300 K", "program": "The DFT code and BoltzTraP2 26.3.1", "known_error": "In our tests against HSE06 with spin–orbit coupling, r²SCAN's mean masses were 8% off for the electrons of 12 semiconductors and 13% off for the holes of nine, which were mostly too light."}, "notes": ["A carrier's mass is the harmonic mean over directions.", "The distance to the next band is the least at one k-point, among the states within 0.1 eV of the edge.", "The remaining notes are on the crystal's structure and ground state.", "r²SCAN+rVV10 puts Cu's and Ag's filled d levels too high, so such a compound's gap is typically 0.6 to 1.1 eV too narrow, and can close."], "values": {"electron_mass_mₑ": 0.11, "electron_masses_by_direction_mₑ": {"in the ab plane": 0.11, "along c": 0.1}, "electron_density_of_states_mass_mₑ": 0.099, "effective_density_of_conduction_states_at_300_K_per_cm3": 7.8e+17, "conduction_bottom_at": "Γ", "distance_to_the_next_conduction_band_eV": 2.06, "hole_mass_mₑ": 0.74, "hole_masses_by_direction_mₑ": {"in the ab plane": 0.98, "along c": 0.5}, "hole_density_of_states_mass_mₑ": 0.97, "effective_density_of_valence_states_at_300_K_per_cm3": 2.4e+19, "valence_top_at": "Γ", "distance_to_the_next_valence_band_eV": 0.1}, "structure": {"cell": {"a": 6.056, "c": 11.52}, "sites": [["Ag", "2a", 0, 0, 0], ["Cd", "4d", 0, 0.5, 0.25], ["Ga", "2b", 0, 0, 0.5], ["Se", "8i", 0.2333, 0.2333, 0.383]], "relaxed_in": "r²SCAN+rVV10", "starting_structure": "a calculated one from the Alexandria database"}, "ground_state": {"method": "r²SCAN+rVV10", "program": "dft", "energy_above_hull_meV_per_atom": 2, "magnetic_order": "none"}, "run_times": {"this_property": ["r²SCAN+rVV10 single point with band energies (8 atoms, 5×5×5 k-mesh, bands at 30 k-points): 41 s on 4 vCPUs (AMD EPYC).", "r²SCAN+rVV10 single point with band energies, 5 runs (8 atoms, 5×5×5 k-mesh): from 12 s (bands at 138 k-points) to 42 s (bands at 320 k-points) on 16 vCPUs (AMD EPYC), summing to 2.2 min.", "BoltzTraP2, band interpolation and Boltzmann transport (8 atoms, 4 bands, 566 irreducible k-points): 13 s on 4 vCPUs (AMD EPYC).", "Together these used 39 vCPU-minutes."]}}